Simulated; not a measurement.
{"formula": "YZnF5", "space_group": "C2/c", "property": "Bader charges", "method": {"name": "r²SCAN, with Bader's analysis of the density", "program": "our DFT code", "known_error": "In our tests on over 100 crystals, our DFT code's and VASP's mean charges of an element differed by 0.01 e in the median, and by about 0.3 e at most, in perchlorates, where our DFT code's match a calculation with all the electrons."}, "notes": ["A Bader charge is not an oxidation state: in a salt it's usually smaller, and in an alloy it also counts how the atoms share the space.", "Our own script averages the atoms' charges, and gives any maximum of the density on a bond between two like atoms of a non-metal or metalloid to those atoms.", "The remaining notes are on the crystal's structure and ground state.", "The gap of a halide in r²SCAN is typically 25 to 35% too narrow, by our tests."], "structure": {"cell": {"a": 8.953, "b": 6.641, "c": 7.505, "beta": 114.47}, "sites": [["Y", "4e", 0, 0.4451, 0.25], ["Zn", "4a", 0, 0, 0], ["F", "4e", 0, 0.1073, 0.25], ["F", "8f", 0.0108, 0.3134, 0.9648], ["F", "8f", 0.2391, 0.0275, 0.6247]], "relaxed_in": "r²SCAN", "starting_structure": "a calculated one from the Alexandria database"}, "values": {"mean_charges_e": {"Y": 2.42, "Zn": 1.54, "F": -0.79}, "mean_basin_volumes_Å3": {"Y": 12.2, "Zn": 8.7, "F": 15.9}}, "ground_state": {"method": "r²SCAN", "program": "our DFT code", "energy_above_hull_meV_per_atom": 65, "magnetic_order": "none"}, "run_times": {"this_property": ["Our DFT code, r²SCAN single point with Bader charges (14 atoms, 243 k-points): 12 s on 16 vCPUs (AMD EPYC)."]}}